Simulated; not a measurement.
{"formula": "Ag5In2Sn2", "space_group": "P-1", "property": "Bader charges", "method": {"name": "r²SCAN, with Bader's analysis of the density", "program": "our DFT code", "known_error": "In our tests on over 100 crystals, our DFT code's and VASP's mean charges of an element differed by 0.01 e in the median, and by about 0.3 e at most, in perchlorates, where our DFT code's match a calculation with all the electrons."}, "notes": ["A Bader charge is not an oxidation state: in a salt it's usually smaller, and in an alloy it also counts how the atoms share the space.", "Our own script averages the atoms' charges, and gives any maximum of the density on a bond between two like atoms of a non-metal or metalloid to those atoms.", "Electrons between the atoms, as in an electride, count as an atom's unless the density has a maximum there.", "The values leave out spin–orbit coupling.", "The remaining notes are on the crystal's structure and ground state.", "The crystal's structure is within 0.1 Å of space group C2/m.", "r²SCAN puts grey tin, the reference for Sn, about 0.1 eV per atom too far below white tin, the metal (against the real difference in Mehl et al., arXiv:2010.07168). So a metal's formation energy can be about 0.1 eV too high for each Sn atom, as our fit to measured intermetallics also finds, with a wide scatter. That changes its energy above the hull only where elemental Sn is a competing phase."], "values": {"mean_charges_e": {"Ag": -0.15, "In": 0.3, "Sn": 0.08}, "mean_basin_volumes_Å3": {"Ag": 19.5, "In": 21.4, "Sn": 23.6}}, "structure": {"cell": {"a": 3.242, "b": 5.245, "c": 11.865, "alpha": 100.9, "beta": 90.26, "gamma": 108.29}, "sites": [["Ag", "1a", 0, 0, 0], ["Ag", "2i", 0.1317, 0.2635, 0.4433], ["Ag", "2i", 0.3041, 0.6044, 0.098], ["In", "2i", 0.3905, 0.7874, 0.7961], ["Sn", "2i", 0.3776, 0.7611, 0.3463]], "relaxed_in": "r²SCAN", "starting_structure": "a calculated one from the Alexandria database"}, "ground_state": {"method": "r²SCAN", "program": "our DFT code", "energy_above_hull_meV_per_atom": 104, "magnetic_order": "none"}, "run_times": {"this_property": ["Our DFT code, r²SCAN single point with Bader charges (9 atoms, 520 k-points): 22 s on 16 vCPUs (AMD EPYC)."]}}